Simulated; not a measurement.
{"formula": "Ag2AlCr2S6", "space_group": "C2/m", "property": "orbital make-up of the electronic states", "method": {"name": "r²SCAN, with Löwdin's projections of the states", "program": "our DFT code", "known_error": "In our tests on 61 crystals, our DFT code and VASP agreed within 0.05 eV on a centre and 1 point on a share nine times in ten, but another choice of orbitals often changes a share by 10 to 60% of itself, and typically moves a centre by 0.1 eV, or by 0.3 for an early metal's d and 0.7 for a metal's p."}, "notes": ["Our DFT code projects the states on free atoms' orbitals, made orthogonal by Löwdin's method, and our own script averages over energy, so counts and shares are approximate.", "A shell's centre is the mean energy of the middle 80% of its filled states, over all its element's atoms, and its marks are the means around their 10% and 90% points. Its count includes its share of the bonds, so a formally empty shell has one too.", "Energies are from the Fermi level, and states are counted down to −12 eV, or −17 for Al 3p, Cr 3d and S 3p. A shell may have gaps between its marks, so its centre is a mean and needn't be a level. Weight in a distant band can pull a mark far out, and the centre too.", "Densities of states are of both spins, and are converged to about 5%, except beside narrow peaks and in dips. Those at the Fermi level are averaged over about 0.1 eV, so beside a steep edge they take in its tail.", "The rest of the states lies in shells that aren't named, such as most elements' outer s, or in no orbital, as between the atoms. Most metals' empty p shells aren't projected on, so their neighbours' counts and shares take in part of that weight.", "The remaining notes are on the crystal's structure and ground state.", "r²SCAN can give a metal moments that are too large, or that the real one lacks, and can choose the wrong order."], "caution": "The crystal's structure or ground state is in some doubt; see the notes after the results.", "values": {"filled_shells": {"Ag 4d": {"electrons_per_atom": 9.8, "centre_eV": -3.48, "lower_mark_eV": -4.8, "upper_mark_eV": -2.3}, "Al 3p": {"electrons_per_atom": 1.7, "centre_eV": null, "lower_mark_eV": null, "upper_mark_eV": -2.0}, "Cr 3d": {"electrons_per_atom": 4.7, "centre_eV": -2.39, "lower_mark_eV": -5.8, "upper_mark_eV": -0.8}, "S 3p": {"electrons_per_atom": 4.7, "centre_eV": -2.97, "lower_mark_eV": -5.4, "upper_mark_eV": -0.9}}, "states_at_the_fermi_level_per_eV_per_atom": 0.076, "mean_states_per_eV_per_atom_in_ranges_from_the_fermi_level": {"−1.5 to 0 eV": 0.65, "−0.3 to 0 eV": 0.11, "0 to 0.3 eV": 0.23, "0 to 1.5 eV": 0.069}, "shares_at_the_fermi_level_percent": {"S 3p": 54, "Cr 3d": 40, "Ag 4d": 2, "Al 3p": 1, "the rest": 4}, "states_at_the_fermi_level_per_eV_per_atom_of_its_element": {"Ag 4d": 0.006, "Al 3p": 0.006, "Cr 3d": 0.17, "S 3p": 0.075}}, "structure": {"cell": {"a": 6.083, "b": 10.142, "c": 7.535, "beta": 105.76}, "sites": [["Ag", "4g", 0, 0.1671, 0], ["Al", "2c", 0, 0, 0.5], ["Cr", "4h", 0, 0.3496, 0.5], ["S", "4i", 0.3915, 0, 0.6934], ["S", "8j", 0.1083, 0.1694, 0.3251]], "relaxed_in": "r²SCAN", "starting_structure": "a calculated one from the Alexandria database"}, "ground_state": {"method": "r²SCAN", "program": "our DFT code", "energy_above_hull_meV_per_atom": 87, "magnetic_order": "antiferromagnetic", "kind_of_order_is_decided_in_this_method": false}, "notes_on_the_results": {"notes": ["Part of Al 3p lies far down, among the s bands, which pull its lower mark down to −13.4 eV, and can pull its centre too, which comes out at −7.88 eV, so neither is given as a value.", "Within 1.5 eV of the Fermi level the density of states, per eV and atom and averaged over about 0.1 eV, is highest (1.10) at −1.40 eV. Unaveraged, it is under 0.002, as in a gap or a very light band, from about +0.62 to +1.38 eV.", "The remaining notes are on the crystal's structure and ground state.", "The magnetic order is undecided, since the lowest states are too close to rank with confidence.", "The ground state's bands, in r²SCAN, touch or overlap only slightly, and that functional can close a real gap."]}, "run_times": {"this_property": ["Our DFT code, r²SCAN single point with density of states (22 atoms, 147 k-points, 845-point k-mesh for the density of states, spin-polarised): 3.0 min on 16 vCPUs (AMD EPYC)."]}}